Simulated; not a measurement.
{"formula": "Sr6Fe(CN2)2N3", "space_group": "P2_12_12", "property": "a calculation that gave no result", "of": {"calculation": "magnetocrystalline anisotropy", "settings": {"functional": "r2SCAN", "self-consistent": false}}, "method": {"name": "magnetocrystalline anisotropy, for the crystal as relaxed in r²SCAN", "program": "dft"}, "notes": ["The remaining notes are on the crystal's structure and ground state.", "r²SCAN can choose the wrong magnetic order, or give one to a crystal that really has none."], "caution": "The crystal's structure or ground state is in some doubt; see the notes after the results.", "structure": {"cell": {"a": 9.91, "b": 14.722, "c": 3.851}, "sites": [["Sr", "4c", 0.0712, 0.3903, 0.4457], ["Sr", "4c", 0.099, 0.8333, 0.9858], ["Sr", "4c", 0.244, 0.5572, 0.9459], ["Fe", "2a", 0, 0, 0.5181], ["C", "4c", 0.2266, 0.2195, 0.6794], ["N", "2b", 0, 0.5, 0.9384], ["N", "4c", 0.1333, 0.2484, 0.8591], ["N", "4c", 0.1681, 0.9448, 0.5221], ["N", "4c", 0.1712, 0.6922, 0.4713]], "relaxed_in": "r²SCAN", "starting_structure": "a measured one from the Crystallography Open Database"}, "ground_state": {"method": "r²SCAN", "program": "dft", "energy_above_hull_meV_per_atom": 0, "magnetic_order": "antiferromagnetic", "kind_of_order_is_decided_in_this_method": false}, "notes_on_the_results": {"notes": ["The anisotropy is not settled, since the spins' response to spin–orbit coupling comes out unstable. An unstable response may be the method's fault, or the calculated collinear order may be no minimum.", "The remaining notes are on the crystal's structure and ground state.", "Without a U, the gap in r²SCAN of a compound with moments on an open d shell can be several times too narrow."]}, "run_times": {"this_calculation": ["r²SCAN single point with force-theorem magnetic anisotropy, stopped by an error, 3 runs (64 atoms, 10 k-points, spin-polarised): 8.7 to 14 min each on 16 vCPUs (AMD EPYC), summing to 32 min."]}}